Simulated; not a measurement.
{"material": "amorphous SiO₂/largely crystalline HfO₂ with an oxide layer of 75% Bi and 25% La", "family": "dipole layers between amorphous silica and largely crystalline hafnia", "design": {"dopant": "La", "codopant": "Bi", "share": 75}, "added_cations_1e14_per_cm2": {"Bi": 5.44, "La": 1.81}, "method": "Learned potentials made this structure. NEP89 quenched the two films, and PET-MAD relaxed them, and then, with every mass set to 25 u, melted the middle of the stack at 5000 K, held it at 3200 K for 4.5 ps, cooled it to 1400 K in 9 ps and then to 100 K, and relaxed it. r²SCAN at 500 eV (PAW, Γ point, dipole correction) then relaxed it for up to 12 steps, towards 0.12 eV/Å. Atoms tagged 0 stayed where the potentials put them, and those tagged 2 moved as one body. The undoped stacks' and crystalline oxides' values were calculated beforehand in the DFT code, with the same PAW files. A threshold shift is the vacuum step of a blank, which is the same stack with a layer of HfO₂, less this stack's.", "check_against_measurements": "This method missed its check: for six elements, differences between mean shifts were 0.32 V off, where 0.25 was allowed and predicting no change gives 0.44. That supports a large change's direction, and not its size. The other quantities are unchecked. No measured shift was compared for Bi.", "limits": "There is no silicon channel, gate metal or fixed charge, and the layer was put at the interface by hand. The potentials have no explicit long-range electrostatics. PET-MAD's energies favour large dipoles more than r²SCAN's do, so it probably exaggerates differences between layers. The slab's free faces can set its gap. The melt's height is fixed by an assumed volume for each oxide, which the added thickness mostly repeats.", "note": "This is one small glass. Its step scatters from glass to glass by 0.6 to 1.2 V, depending on the layer, so only the mean of many is a prediction. A state's shares are as the DFT code divides it among the atoms, and another division would give other shares.", "zero_of_the_shifts": "The blank only adds HfO₂ to HfO₂, which should shift nothing, yet its vacuum step lies 0.26 ± 0.05 V from that of the stack with no layer, for an unknown cause. So the zero of these shifts is unsure by about that much, and those from the blank were mostly more negative than the measured ones.", "threshold_shift_of_all_cells_V": {"mean": -0.705, "standard_error": 0.06, "cells": 126, "mean_from_the_stack_with_no_layer": -0.448}, "r2SCAN": {"vacuum_step_hafnia_less_silica_eV": -1.014, "slab_gap_eV": 3.352, "highest_filled_state_shares": {"O": 0.94, "Si": 0.0, "Hf": 0.06, "Bi": 0.0, "La": 0.0}, "lowest_empty_state_shares": {"O": 0.45, "Si": 0.01, "Hf": 0.04, "Bi": 0.49, "La": 0.01}, "threshold_shift_V": -0.076, "largest_force_left_eV_per_angstrom": 0.1, "dopants": {"Bi": {"effective_coordination_number": 3.6, "oxygen_bond_angstrom": 2.198, "share_of_its_oxygens_on_Si": 0.28, "share_of_its_oxygens_on_Hf": 0.61}, "La": {"effective_coordination_number": 4.19, "oxygen_bond_angstrom": 2.388, "share_of_its_oxygens_on_Si": 0.7, "share_of_its_oxygens_on_Hf": 0.2}}, "Si_O_Si_bridges": 43, "oxygens_on_one_Si": 10, "O_O_bonds": 0}, "structure_from_the_learned_potentials": {"cell_angstrom": [10.5, 10.5, 30.0], "elements": "O O O Si O O Si Si O O O O O O Si O O Si Si O O O Si O O Si Si Si Si O O O Si Si O O O O O O O O O Si O Si O O O O O O Si Si Si O Si O Si O Si O O Si O Si Si O O O O O O O Hf Hf O O O Hf O O O Hf O Hf Hf O O O O Hf O Hf O O Hf O Hf O Hf O O Hf O Hf O O O O O O Hf O O O O Hf Hf Hf O O O O O Hf O Hf O O O Hf Hf Hf O O Hf O Hf O O O O O Bi La O Bi O O Bi La O Bi Bi Bi O O O O O O O O", "tags": "01010100010011000111100111110000001010000111001100110011100000001111001121211112211112222111111121111222212212222111221122211112121121122122112111111111111111111111", "positions_angstrom": [[1.491, 1.993, 8.93], [2.808, 3.594, 10.602], [9.067, 2.102, 5.424], [6.785, 3.32, 10.788], [9.126, 8.83, 7.582], [3.842, 5.828, 11.749], [10.117, 4.784, 8.306], [3.852, 3.66, 6.593], [1.049, 8.034, 7.649], [5.403, 8.279, 10.259], [8.272, 7.332, 5.581], [5.706, 0.946, 8.151], [7.235, 2.364, 9.588], [0.63, 10.057, 9.077], [5.2, 6.271, 7.208], [8.322, 10.027, 5.387], [3.523, 3.583, 8.153], [1.614, 0.627, 9.811], [3.968, 4.214, 11.509], [1.367, 6.746, 11.973], [7.869, 8.441, 11.802], [2.605, 4.09, 5.681], [10.39, 8.672, 8.584], [3.286, 1.015, 9.873], [6.767, 2.554, 12.157], [0.024, 10.489, 12.396], [7.638, 10.009, 11.642], [9.33, 4.774, 11.262], [1.323, 4.971, 6.055], [8.034, 4.657, 5.778], [4.728, 7.453, 6.202], [4.507, 6.543, 8.655], [7.152, 0.854, 8.902], [3.943, 8.838, 6.498], [2.846, 7.885, 10.33], [4.949, 4.838, 6.503], [10.194, 4.714, 9.903], [9.481, 3.463, 7.602], [6.614, 1.457, 5.705], [8.233, 0.871, 7.683], [0.058, 4.29, 5.316], [7.345, 10.294, 10.062], [4.527, 4.124, 15.391], [4.126, 7.992, 9.334], [1.112, 4.947, 7.683], [1.286, 8.006, 6.036], [1.096, 0.607, 11.355], [6.456, 9.642, 18.216], [4.82, 10.1, 6.071], [6.773, 6.34, 7.469], [0.333, 0.435, 13.896], [10.174, 7.782, 9.919], [9.26, 3.594, 5.985], [5.319, 1.043, 6.561], [2.927, 2.603, 9.319], [7.745, 4.678, 10.812], [4.089, 2.866, 14.428], [9.29, 6.03, 7.666], [9.034, 8.709, 5.957], [0.013, 8.662, 5.308], [8.076, 6.075, 6.585], [2.578, 8.879, 5.647], [1.52, 6.485, 5.558], [8.101, 0.973, 6.06], [6.565, 10.42, 12.801], [2.923, 7.223, 11.823], [10.488, 7.48, 11.485], [3.682, 8.118, 12.903], [3.565, 8.89, 8.077], [4.25, 2.17, 6.165], [7.902, 4.078, 17.865], [8.982, 0.396, 12.025], [6.857, 5.42, 23.986], [6.511, 7.282, 14.17], [4.145, 5.657, 24.086], [5.582, 8.953, 19.772], [1.003, 10.367, 20.557], [2.212, 3.889, 20.714], [1.153, 8.048, 18.488], [4.262, 1.755, 24.125], [8.169, 0.306, 24.128], [8.364, 1.421, 18.656], [4.853, 3.432, 20.742], [8.326, 10.138, 17.542], [7.336, 9.867, 15.631], [6.926, 7.348, 23.299], [1.363, 3.613, 22.516], [5.223, 7.37, 24.518], [10.443, 3.538, 24.105], [9.048, 9.524, 19.487], [0.353, 7.499, 20.932], [10.239, 6.852, 17.413], [3.688, 8.656, 18.985], [7.305, 5.311, 19.328], [8.338, 1.271, 21.698], [7.454, 4.381, 14.319], [9.519, 9.128, 23.921], [2.952, 4.486, 18.377], [9.57, 2.887, 17.531], [1.536, 6.884, 16.294], [1.094, 1.127, 15.61], [7.985, 8.106, 24.692], [8.272, 6.23, 22.155], [9.135, 5.157, 23.679], [5.652, 2.004, 22.692], [2.683, 8.405, 17.068], [2.676, 2.164, 23.043], [4.855, 5.444, 22.271], [1.422, 2.569, 17.126], [2.291, 5.07, 23.523], [2.94, 0.047, 24.285], [8.444, 9.061, 22.21], [6.347, 3.926, 22.537], [5.155, 1.614, 14.534], [3.54, 1.431, 19.145], [4.32, 7.929, 16.139], [10.218, 6.817, 24.165], [4.134, 8.984, 23.755], [3.871, 5.164, 20.299], [9.659, 0.892, 20.225], [4.592, 3.705, 24.6], [5.453, 0.065, 24.245], [7.98, 3.344, 23.584], [5.367, 5.619, 19.062], [2.799, 6.777, 21.03], [8.926, 7.777, 20.621], [2.27, 10.086, 16.124], [9.346, 1.849, 23.462], [9.931, 0.84, 16.815], [0.167, 0.4, 24.073], [3.17, 9.475, 21.883], [2.108, 2.734, 19.044], [6.789, 0.164, 22.619], [2.018, 8.541, 20.268], [7.374, 4.097, 20.834], [2.838, 7.398, 23.981], [1.648, 0.268, 22.552], [9.459, 8.636, 16.777], [1.255, 6.875, 22.774], [5.76, 8.819, 22.352], [0.285, 1.868, 21.937], [0.069, 5.159, 22.183], [0.797, 8.844, 22.888], [5.904, 0.256, 20.648], [2.157, 4.644, 16.384], [4.95, 9.296, 14.503], [0.096, 2.456, 19.323], [7.232, 1.709, 13.951], [6.887, 7.485, 20.162], [9.013, 6.486, 19.014], [5.567, 1.988, 19.394], [6.379, 6.818, 11.65], [8.661, 6.416, 15.915], [6.364, 5.598, 15.66], [8.512, 8.315, 14.751], [9.585, 4.669, 14.397], [9.384, 6.314, 11.885], [9.671, 3.733, 12.41], [0.107, 4.815, 17.322], [2.6, 2.326, 14.79], [9.742, 2.893, 15.446], [4.065, 3.455, 12.903], [5.352, 4.097, 10.64], [0.033, 8.85, 12.336]]}, "structure_after_r2SCAN": {"cell_angstrom": [10.5, 10.5, 30.0], "elements": "O O O Si O O Si Si O O O O O O Si O O Si Si O O O Si O O Si Si Si Si O O O Si Si O O O O O O O O O Si O Si O O O O O O Si Si Si O Si O Si O Si O O Si O Si Si O O O O O O O Hf Hf O O O Hf O O O Hf O Hf Hf O O O O Hf O Hf O O Hf O Hf O Hf O O Hf O Hf O O O O O O Hf O O O O Hf Hf Hf O O O O O Hf O Hf O O O Hf Hf Hf O O Hf O Hf O O O O O Bi La O Bi O O Bi La O Bi Bi Bi O O O O O O O O", "tags": "01010100010011000111100111110000001010000111001100110011100000001111001121211112211112222111111121111222212212222111221122211112121121122122112111111111111111111111", "positions_angstrom": [[1.491, 1.993, 8.93], [2.815, 3.559, 10.607], [9.067, 2.102, 5.424], [6.782, 3.29, 10.793], [9.126, 8.83, 7.582], [3.828, 5.806, 11.732], [10.117, 4.784, 8.306], [3.852, 3.66, 6.593], [1.049, 8.034, 7.649], [5.364, 8.286, 10.268], [8.272, 7.332, 5.581], [5.706, 0.946, 8.151], [7.24, 2.357, 9.577], [0.629, 10.053, 9.077], [5.2, 6.271, 7.208], [8.322, 10.027, 5.387], [3.523, 3.583, 8.153], [1.623, 0.62, 9.798], [3.968, 4.192, 11.513], [1.336, 6.683, 11.936], [7.906, 8.4, 11.726], [2.605, 4.09, 5.681], [10.39, 8.672, 8.584], [3.298, 0.998, 9.838], [6.754, 2.493, 12.14], [0.021, 10.459, 12.347], [7.645, 9.966, 11.589], [9.329, 4.749, 11.251], [1.323, 4.971, 6.055], [8.034, 4.657, 5.778], [4.728, 7.453, 6.202], [4.507, 6.543, 8.655], [7.152, 0.854, 8.902], [3.943, 8.838, 6.498], [2.814, 7.843, 10.302], [4.949, 4.838, 6.503], [10.198, 4.712, 9.898], [9.481, 3.463, 7.602], [6.614, 1.457, 5.705], [8.233, 0.871, 7.683], [0.058, 4.29, 5.316], [7.314, 10.256, 10.022], [4.508, 4.048, 15.405], [4.104, 7.985, 9.33], [1.112, 4.947, 7.683], [1.286, 8.006, 6.036], [1.138, 0.579, 11.348], [6.273, 9.699, 18.119], [4.82, 10.1, 6.071], [6.773, 6.34, 7.469], [0.258, 0.429, 13.849], [10.164, 7.76, 9.9], [9.26, 3.594, 5.985], [5.319, 1.043, 6.561], [2.932, 2.591, 9.313], [7.745, 4.641, 10.812], [4.044, 2.826, 14.425], [9.29, 6.03, 7.666], [9.034, 8.709, 5.957], [0.013, 8.662, 5.308], [8.076, 6.075, 6.585], [2.578, 8.879, 5.647], [1.52, 6.485, 5.558], [8.101, 0.973, 6.06], [6.585, 10.358, 12.761], [2.882, 7.179, 11.792], [10.469, 7.451, 11.466], [3.586, 8.097, 12.88], [3.565, 8.89, 8.077], [4.25, 2.17, 6.165], [7.732, 4.152, 17.725], [8.998, 0.352, 11.91], [6.633, 5.477, 23.876], [6.467, 7.26, 14.087], [3.921, 5.714, 23.976], [5.386, 9.0, 19.657], [0.8, 10.437, 20.439], [2.016, 3.952, 20.616], [0.976, 8.083, 18.381], [4.037, 1.811, 24.015], [7.945, 0.362, 24.018], [8.172, 1.478, 18.534], [4.642, 3.47, 20.644], [8.167, 10.162, 17.461], [7.225, 9.909, 15.531], [6.702, 7.404, 23.19], [1.139, 3.67, 22.407], [4.999, 7.427, 24.409], [10.218, 3.594, 23.995], [8.856, 9.581, 19.395], [0.147, 7.576, 20.823], [10.097, 6.859, 17.347], [3.5, 8.709, 18.88], [7.116, 5.362, 19.226], [8.122, 1.318, 21.588], [7.413, 4.327, 14.288], [9.295, 9.185, 23.811], [2.786, 4.516, 18.29], [9.411, 2.907, 17.437], [1.395, 6.881, 16.216], [0.976, 1.151, 15.558], [7.761, 8.162, 24.582], [8.048, 6.287, 22.045], [8.911, 5.214, 23.57], [5.428, 2.061, 22.582], [2.537, 8.416, 16.978], [2.451, 2.221, 22.934], [4.631, 5.501, 22.161], [1.287, 2.601, 17.05], [2.067, 5.127, 23.413], [2.716, 0.103, 24.175], [8.22, 9.118, 22.101], [6.123, 3.983, 22.428], [5.085, 1.549, 14.493], [3.363, 1.473, 19.021], [4.179, 7.953, 16.06], [9.994, 6.874, 24.056], [3.91, 9.041, 23.645], [3.674, 5.215, 20.211], [9.458, 0.956, 20.125], [4.368, 3.762, 24.49], [5.229, 0.122, 24.136], [7.756, 3.401, 23.474], [5.179, 5.655, 18.972], [2.589, 6.831, 20.917], [8.724, 7.83, 20.52], [2.116, 10.096, 16.058], [9.122, 1.906, 23.352], [9.81, 0.839, 16.769], [-0.057, 0.456, 23.963], [2.948, 9.534, 21.772], [1.93, 2.771, 18.968], [6.565, 0.221, 22.51], [1.819, 8.597, 20.156], [7.157, 4.136, 20.713], [2.614, 7.454, 23.871], [1.424, 0.325, 22.442], [9.266, 8.625, 16.723], [1.03, 6.932, 22.664], [5.535, 8.875, 22.242], [0.062, 1.931, 21.825], [-0.159, 5.215, 22.065], [0.572, 8.901, 22.778], [5.698, 0.304, 20.536], [2.052, 4.659, 16.298], [4.849, 9.299, 14.429], [-0.092, 2.517, 19.222], [7.181, 1.646, 13.953], [6.702, 7.539, 20.02], [8.851, 6.514, 18.935], [5.377, 2.037, 19.296], [6.374, 6.802, 11.603], [8.58, 6.413, 15.796], [6.343, 5.555, 15.62], [8.416, 8.333, 14.665], [9.535, 4.654, 14.356], [9.366, 6.286, 11.874], [9.682, 3.703, 12.382], [-0.034, 4.82, 17.191], [2.537, 2.317, 14.754], [9.665, 2.854, 15.362], [4.061, 3.453, 12.912], [5.355, 4.078, 10.654], [0.066, 8.82, 12.313]]}, "run_times": ["melt and quench of 2 cells with the learned potential PET-MAD, 64 runs (164 atoms): 2,636 to 8,797 s each on 4 vCPUs (AMD EPYC, Intel Xeon).", "r²SCAN relaxation, 127 runs (164 atoms): 116 to 1,249 s each on 16 vCPUs (AMD EPYC, Intel Xeon).", "HSE06 single point, 4 runs (164 atoms): 659 to 1,110 s each on 16 vCPUs (Intel Xeon)."]}